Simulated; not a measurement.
{"formula": "La3Ge3Si", "space_group": "Imm2", "property": "Bader charges", "method": {"name": "r²SCAN, with Bader's analysis of the density", "program": "our DFT code", "known_error": "In our tests on over 100 crystals, our DFT code's and VASP's mean charges of an element differed by 0.01 e in the median, and by about 0.3 e at most, in perchlorates, where our DFT code's match a calculation with all the electrons."}, "notes": ["Sites are numbered by element in the order of the structure's list, and are given only where an element's atoms differ by 0.05 e or more.", "A Bader charge is not an oxidation state: in a salt it's usually smaller, and in an alloy it also counts how the atoms share the space.", "Our own script averages the atoms' charges, and gives any maximum of the density on a bond between two like atoms of a non-metal or metalloid to those atoms.", "Electrons between the atoms, as in an electride, count as an atom's unless the density has a maximum there."], "structure": {"cell": {"a": 4.104, "b": 4.623, "c": 18.581}, "sites": [["La", "2a", 0, 0, 0], ["La", "2a", 0, 0, 0.36], ["La", "2b", 0, 0.5, 0.6783], ["Ge", "2a", 0, 0, 0.5335], ["Ge", "2a", 0, 0, 0.8303], ["Ge", "2b", 0, 0.5, 0.2435], ["Si", "2b", 0, 0.5, 0.1131]], "relaxed_in": "r²SCAN", "starting_structure": "a calculated one from the Alexandria database"}, "values": {"mean_charges_e": {"La": 1.31, "Ge": -1.07, "Si": -0.72}, "charges_of_unlike_sites_e": {"La1": 1.25, "La2": 1.27, "La3": 1.4, "Ge1": -1.15, "Ge2": -1.12, "Ge3": -0.93}, "mean_basin_volumes_Å3": {"La": 24.7, "Ge": 26.6, "Si": 22.3}}, "ground_state": {"method": "r²SCAN", "program": "our DFT code", "energy_above_hull_meV_per_atom": 36, "magnetic_order": "none"}, "run_times": {"this_property": ["Our DFT code, r²SCAN single point with Bader charges (7 atoms, 512 k-points): 79 s on 4 vCPUs (Intel Xeon)."]}}